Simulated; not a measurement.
{"formula": "ZnPdCl6", "space_group": "P-31c", "property": "spin–orbit splittings at the band edges", "method": {"name": "r²SCAN with spin–orbit coupling", "program": "dft", "known_error": "In our tests on 11 semiconductors with no atom heavier than tellurium, r²SCAN's split-off energies were typically 5% under the measured ones (in Carrier and Wei, arXiv:cond-mat/0403409), while its gaps are usually too narrow, and its spin splittings have had only one test against measurement (Sakano et al., arXiv:1205.3005)."}, "notes": ["The bands, and so the gap, were made self-consistent with spin–orbit coupling, with no atom moved.", "The crystal has an inversion, which with time reversal keeps every level twofold, so no band's spins are split.", "Coordinates of k are in the reciprocal axes of the conventional cell.", "The remaining notes are on the crystal's structure and ground state.", "In our tests on compounds of Rh, Ir, Pd, Pt or Au with oxygen or a halogen, the gap in r²SCAN+rVV10 was typically 30 to 50% narrower than HSE06's, which may itself be too wide."], "values": {"r²SCAN_gap_without_the_coupling_eV": 1.65, "r²SCAN_gap_with_the_coupling_eV": 1.65, "valence_top_at": "near k = (0.26, 0.26, 0.5)", "conduction_bottom_at": "near k = (0.39, −0.19, 0.33)", "valence_spin_splitting_meV": 0, "valence_spin_splitting_coefficient_α_eV_Å": 0, "conduction_spin_splitting_meV": 0, "conduction_spin_splitting_coefficient_α_eV_Å": 0}, "structure": {"cell": {"a": 6.059, "c": 11.284}, "sites": [["Zn", "2a", 0, 0, 0.25], ["Pd", "2c", "1/3", "2/3", 0.25], ["Cl", "12i", 0.0256, 0.3479, 0.1305]], "relaxed_in": "r²SCAN+rVV10", "starting_structure": "a guess, made by putting other elements into another crystal's structure, and relaxing or resizing it with learned potentials"}, "ground_state": {"method": "r²SCAN+rVV10", "program": "dft", "energy_above_hull_meV_per_atom": 0, "magnetic_order": "none"}, "notes_on_the_results": {"notes": ["Without the coupling, neither edge is a threefold level that lies clear of the other bands, so no split-off energy is given.", "The remaining notes are on the crystal's structure and ground state.", "The crystal's relaxation began in space group C2/c with 16 atoms in the primitive cell, and ended within 0.03 Å of the higher symmetry of space group P-31c."]}, "run_times": {"this_property": ["r²SCAN single point (16 atoms, 32 k-points): 12 s on 4 vCPUs (Intel Xeon).", "r²SCAN single point (16 atoms, 108 k-points): 10 s on 16 vCPUs (Intel Xeon).", "r²SCAN single point with band energies, 3 runs (16 atoms, 32 k-points): from 11 s (bands at 55 k-points) to 16 s (bands at 67 k-points) on 16 vCPUs (Intel Xeon), summing to 41 s.", "r²SCAN+SOC single point with band energies (16 atoms, 32 k-points, with a search for the band edges over many further k-points): 26 s on 16 vCPUs (Intel Xeon).", "Together these used 21 vCPU-minutes."]}}